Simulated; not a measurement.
{"formula": "Ca3IrGe3", "space_group": "Cmcm", "property": "Mössbauer parameters", "of": {"nucleus": "193Ir"}, "method": {"name": "r²SCAN", "program": "dft", "known_error": "These runs use's own PAW data, which differ from the ground state's."}, "notes": ["Spin–orbit coupling is left out, which can move the gradients at and beside Ir. In our tests it moved some heavy elements' by next to nothing, and Bi's in Bi₂Se₃ by over half."], "structure": {"cell": {"a": 4.215, "b": 10.706, "c": 13.514}, "sites": [["Ca", "4c", 0, 0.0044, 0.25], ["Ca", "8f", 0, 0.2796, 0.6012], ["Ir", "4a", 0, 0, 0], ["Ge", "4c", 0, 0.2939, 0.25], ["Ge", "8f", 0, 0.4341, 0.0905]], "relaxed_in": "r²SCAN", "starting_structure": "a calculated one from the Alexandria database"}, "values": {"sites": {"Ir": {"isomer_shift_mm_per_s": -0.04, "quadrupole_splitting_mm_per_s": 2.95, "Vzz_1e21_V_per_m2": 17.6, "asymmetry": 0.73, "Vzz_axis": "at 86° to its shortest bond (to Ge)"}}}, "ground_state": {"method": "r²SCAN", "program": "dft", "energy_above_hull_meV_per_atom": 39, "magnetic_order": "none"}, "notes_on_the_results": {"notes": ["The parameters are for atoms at rest. Velocities are for the γ ray of 73 keV. The splitting has the sign of eQVzz, for the ground level's tabulated quadrupole moment Q of +751 mb (Stone, IAEA, INDC(NDS)-0833, 2021).", "By Löwdin's projections in the DFT code, Ir's d orbitals hold 8.12 electrons, and dxy + dx²−y² − (dxz + dyz)/2 − dz² is −0.29, with z along the axis of Vzz. These counts move charge from anions to cations, so they compare only between sites with like neighbours, and to about 0.03 electron. A positive imbalance makes Vzz more positive, but uneven p orbitals, which aren't counted, often outweigh it.", "The isomer shift is against Ir metal, from the density at the nucleus by a straight line that is fitted to the measured shifts of 7 sites. So few sites make the known error itself unsure, and five of them are complex ions, which we calculated in salts of our own choice."]}, "run_times": {"this_property": ["r²SCAN single point with electric field gradients (14 atoms, 648 k-points): 4.6 min on 4 vCPUs (Intel Xeon).", "r²SCAN single point with electric field gradients on a coarser k-mesh as a check (14 atoms, 324 k-points): 1.8 min on 4 vCPUs (Intel Xeon).", "r²SCAN single point (14 atoms, 324 k-points): 22 s on 16 vCPUs (Intel Xeon).", "Together these used 31 vCPU-minutes."]}}